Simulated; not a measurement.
{"formula": "RbNaLi6Si2O8", "space_group": "C2/m", "property": "relaxed structure and formation energy", "method": {"name": "r²SCAN", "program": "dft", "known_error": "On oxides and halides in our tests, it missed measured formation enthalpies by 0.07 eV per atom and volumes by 1% on average. Its competing phases and elements may have used any of our builds. Put on one zero, their energies agreed within 0.13 meV per atom in nine of ten, but about one magnetic run in fifty ended in another state."}, "notes": ["A learned potential took the relaxation's first steps, and DFT finished it. No distortion of lower symmetry was looked for, except any that an order of spins or orbitals brings, so the crystal may be unstable against one.", "The hull is built from a list of measured and predicted phases of these elements, in the same method. Most of those were relaxed by a learned potential and then loosely by DFT, which in a few left the potential's cell as it was.", "A label such as Li1 counts that element's sites, in the structure's order.", "Our list of phases has no other structure of this formula, so none was compared.", "The gap in r²SCAN is typically 20 to 30% too narrow, by our tests."], "values": {"formation_energy_eV_per_atom": -2.504, "energy_above_hull_meV_per_atom": 0, "cohesive_energy_eV_per_atom": 4.91, "band_gap_eV": 5.62, "gap_is_direct": false, "least_direct_gap_eV": 5.67, "density_g_per_cm3": 2.9, "volume_Å3_per_atom": 10.63, "magnetic_order": "none", "dimensions_of_bonding": 3, "is_polar": false, "nearest_neighbours_Å": {"Si–O": 1.64, "Li–O": 1.88, "Na–O": 2.52, "Rb–O": 2.92}, "neighbours": {"Rb": "8 O at 2.92 to 3.04 Å [RbO₈ cube; 1 more O at 3.57 Å]", "Na": "8 O at 2.52 to 2.65 Å [NaO₈ cube]", "Li1 and Li2": "4 O at 1.88 to 2.02 Å [LiO₄ tetrahedron, angles 103 to 122°]", "Li3": "4 O (3 at 1.89 to 1.94 and 1 at 2.36 Å) [LiO₄, with angles of 75 to 130°; 1 more O at 2.70 Å]", "Li4": "5 O (3 at 1.90 to 1.91 and 2 at 2.39 to 2.63 Å)", "Si1 and Si2": "4 O at 1.64 Å [SiO₄ tetrahedron, angles 107 to 114°]", "O1, O2, O3 and O4": "1 Si at 1.64 Å, 3 Li at 1.88 to 1.96 Å and 2 Na at 2.52 to 2.65 Å", "O5": "1 Si at 1.64 Å, 3 Li (1 at 1.91, 1 at 2.02 and 1 at 2.39 Å) and 2 Rb at 2.93 and 2.99 Å", "O6": "1 Si at 1.64 Å, 4 Li (2 at 1.91 to 2.02 and 2 at 2.36 to 2.63 Å) and 2 Rb at 2.92 and 3.04 Å"}, "shortest_distances_of_other_pairs_Å": {"Li–Li": 2.64, "Li–Si": 2.66, "Na–Li": 2.91, "Na–Si": 2.96, "Rb–Li": 3.12, "Na–Na": 3.12, "Rb–Rb": 3.19, "Rb–Si": 3.42, "Si–Si": 3.94}, "lowest_mixture_of_other_formulas": [{"formula": "RbNa3Li12Si4O16", "space_group": "I4/m", "share_of_atoms": 0.667, "formation_energy_eV_per_atom": -2.51, "structure_is_from": "the Materials Project"}, {"formula": "RbLi7Si2O8", "space_group": "C2/m", "share_of_atoms": 0.222, "formation_energy_eV_per_atom": -2.515, "structure_is_from": "the Materials Project"}, {"formula": "Rb2Li2SiO4", "space_group": "P-1", "share_of_atoms": 0.111, "formation_energy_eV_per_atom": -2.393, "structure_is_from": "the Materials Project"}], "energy_above_that_mixture_meV_per_atom": -6}, "structure": {"cell": {"a": 15.65, "b": 6.291, "c": 7.775, "beta": 90.53}, "sites": [["Rb", "4i", 0.2447, 0, 0.4693], ["Na", "4g", 0, 0.252, 0], ["Li", "4i", 0.0671, 0, 0.2839], ["Li", "4i", 0.3587, 0, 0.1345], ["Li", "8j", 0.0715, 0.2534, 0.6276], ["Li", "8j", 0.1866, 0.2574, 0.1385], ["Si", "4i", 0.1461, 0, 0.8599], ["Si", "4i", 0.4293, 0, 0.7081], ["O", "4i", 0.0522, 0, 0.7633], ["O", "4i", 0.1313, 0, 0.0683], ["O", "4i", 0.3839, 0, 0.8979], ["O", "4i", 0.4674, 0, 0.2576], ["O", "8j", 0.1004, 0.281, 0.3902], ["O", "8j", 0.1948, 0.219, 0.8018]], "relaxed_in": "r²SCAN", "before_relaxation": {"source": "a calculated one from the Materials Project", "space_group": "C2/m", "cell": {"a": 15.874, "b": 6.363, "c": 7.887, "beta": 90.57}, "sites": [["Rb", "4i", 0.2446, 0, 0.4689], ["Na", "4g", 0, 0.2519, 0], ["Li", "4i", 0.0668, 0, 0.2826], ["Li", "4i", 0.3595, 0, 0.134], ["Li", "8j", 0.0694, 0.2541, 0.6265], ["Li", "8j", 0.187, 0.2579, 0.1337], ["Si", "4i", 0.146, 0, 0.8596], ["Si", "4i", 0.4293, 0, 0.7083], ["O", "4i", 0.053, 0, 0.7611], ["O", "4i", 0.1304, 0, 0.0673], ["O", "4i", 0.3835, 0, 0.8969], ["O", "4i", 0.4678, 0, 0.2559], ["O", "8j", 0.0992, 0.2811, 0.3906], ["O", "8j", 0.1952, 0.2192, 0.8045]]}}, "notes_on_the_results": {"notes": ["Through its 8 O, Na shares faces with 2 Na, edges with 8 Li and 4 Si, and corners with 8 Li. Through its 4 to 5 O, each Li shares edges with 1 to 2 Na, 1 to 4 Li and 0 to 2 Si, and corners with 0 to 2 Na, 2 to 7 Li (Li–O–Li 93 to 158°) and 1 to 4 Si. Through its 4 O, Si1 shares edges with 2 Na and 4 Li, and corners with 6 Li. Through its 4 O, Si2 shares edges with 2 Na and 2 Li, and corners with 8 Li. That count leaves out Rb.", "The formation energy is relative to bcc Rb, bcc Na, bcc Li, diamond Si and O₂ molecules.", "The relaxed crystal is itself among the listed phases, one from the Materials Project, and the Materials Project or the COD lists a sample in its space group.", "No moments survive from a start with parallel spins.", "The band gap is indirect, from a point near k = (0, 0.34, 0) to Γ. The least direct gap lies at Γ. Here k is in the reciprocal axes of the conventional cell."]}, "run_times": {"relaxation_and_ground_state": ["The learned potential PET-MAD, first guess at the structure, which DFT may not use (36 atoms): 16 s on 4 vCPUs (AMD EPYC).", "r²SCAN single point, 2 runs (36 atoms): 13 s (30 k-points, spin-polarised) and 15 s (96 k-points) on 16 vCPUs (AMD EPYC).", "r²SCAN relaxation (36 atoms, 30 k-points, 7 steps): 12 s on 16 vCPUs (AMD EPYC).", "r²SCAN single point with band energies, 3 runs (36 atoms, 30 k-points): from 8 s (bands at 15 k-points) to 16 s (bands at 79 k-points) on 16 vCPUs (AMD EPYC), summing to 34 s.", "Together these used 21 vCPU-minutes."]}}